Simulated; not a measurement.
{"formula": "YSc2Au", "space_group": "Cmcm", "property": "orbital make-up of the electronic states", "method": {"name": "r²SCAN, with Löwdin's projections of the states", "program": "our DFT code", "known_error": "In our tests on 61 crystals, our DFT code and VASP agreed within 0.05 eV on a centre and 1 point on a share nine times in ten, but another choice of orbitals often changes a share by 10 to 60% of itself, and typically moves a centre by 0.1 eV, or by 0.3 for an early metal's d and 0.7 for a metal's p."}, "notes": ["Our DFT code projects the states on free atoms' orbitals, made orthogonal by Löwdin's method, and our own script averages over energy, so counts and shares are approximate.", "A shell's centre is the mean energy of the middle 80% of its filled states, over all its element's atoms, and its marks are the means around their 10% and 90% points. Its count includes its share of the bonds, so a formally empty shell has one too.", "Energies are from the Fermi level, and states are counted down to −12 eV, or −17 for Y 4d and Sc 3d. A shell may have gaps between its marks, so its centre is a mean and needn't be a level. Weight in a distant band can pull a mark far out, and the centre too.", "Densities of states are of both spins, and are converged to about 5%, except beside narrow peaks and in dips. Those at the Fermi level are averaged over about 0.1 eV, so beside a steep edge they take in its tail.", "The rest of the states lies in shells that aren't named, such as most elements' outer s, or in no orbital, as between the atoms. Most metals' empty p shells aren't projected on, so their neighbours' counts and shares take in part of that weight.", "The d shells of Y and Sc are wide enough to take in part of the neighbours' states, so their weight in the filled states and at the Fermi level can be too high.", "These states are calculated without spin–orbit coupling, which would split Au 5d.", "The remaining notes are on the crystal's structure and ground state.", "r²SCAN can give a metal moments that are too large, or that the real one lacks, and can choose the wrong order."], "values": {"filled_shells": {"Y 4d": {"electrons_per_atom": 2.2, "centre_eV": -1.26, "lower_mark_eV": -4.5, "upper_mark_eV": -0.2}, "Sc 3d": {"electrons_per_atom": 1.8, "centre_eV": -1.22, "lower_mark_eV": -4.7, "upper_mark_eV": -0.2}, "Au 5d": {"electrons_per_atom": 9.5, "centre_eV": -5.33, "lower_mark_eV": -5.6, "upper_mark_eV": -5.0}}, "states_at_the_fermi_level_per_eV_per_atom": 0.85, "mean_states_per_eV_per_atom_in_ranges_from_the_fermi_level": {"−1.5 to 0 eV": 0.87, "−0.3 to 0 eV": 1.17, "0 to 0.3 eV": 0.86, "0 to 1.5 eV": 1.3}, "shares_at_the_fermi_level_percent": {"Sc 3d": 45, "Y 4d": 27, "Au 5d": 1, "the rest": 27}, "states_at_the_fermi_level_per_eV_per_atom_of_its_element": {"Y 4d": 0.92, "Sc 3d": 0.76, "Au 5d": 0.051}}, "structure": {"cell": {"a": 3.636, "b": 11.843, "c": 9.16}, "sites": [["Y", "4c", 0, 0.0587, 0.25], ["Sc", "8f", 0, 0.3595, 0.0573], ["Au", "4c", 0, 0.7603, 0.25]], "relaxed_in": "r²SCAN", "starting_structure": "a calculated one from the Alexandria database"}, "ground_state": {"method": "r²SCAN", "program": "our DFT code", "energy_above_hull_meV_per_atom": 84, "magnetic_order": "ferromagnetic"}, "notes_on_the_results": {"notes": ["Within 1.5 eV of the Fermi level the density of states, per eV and atom and averaged over about 0.1 eV, is highest (1.53) at +0.85 eV. Within 1.5 eV of the Fermi level it is lowest (0.46) at the lower end of that range."]}, "run_times": {"this_property": ["Our DFT code, r²SCAN single point with density of states (8 atoms, 400 k-points, 2,527-point k-mesh for the density of states, spin-polarised): 1.9 min on 16 vCPUs (Intel Xeon)."]}}